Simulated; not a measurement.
{"formula": "SrAs", "space_group": "P-62m", "property": "point defect", "of": {"defect": "P on As's site", "site": ["As", "2e", 0, 0, 0.298]}, "method": {"name": "r²SCAN+rVV10 supercell at one k-point, searched from several starting structures in PBEsol, corrected for its size, and set against HSE06's band edges", "program": "VASP 6.6.1, with our DFT code for the band edges and the permittivity, and pydefect 0.10.1 for the correction", "known_error": "This sort of defect wasn't checked systematically, but donors' levels deeper than 0.1 eV were 0.4 eV from measured ones on average, and anion vacancies' 0.6 eV; formation energies were 0.5 eV off for Schottky and Frenkel pairs, nearly all in halides, and a like calculation of neutral oxygen vacancies was 0.8 eV off."}, "notes": ["Charges from +2 to −2 were calculated, in a supercell of 48 atoms whose images lie 10.3 Å apart. There, at one mean-value k-point, away from Γ, VASP relaxed 16 defect structures with PBEsol, and then, with r²SCAN+rVV10, the best at each charge that the defect held. A relaxation stops, often at its first step in the second functional, once it is predicted to gain under 4 meV more in the first or 8 meV in the second, and that gain is counted. One that runs out of steps may have up to 50 meV left. The size correction (after Kumagai and Oba) uses a static permittivity of 9.4 to 15.6 by axis. Of two sites it is on the one that is lowest at a charge of 0, by 0.04 eV in PBEsol. Its other charges were started only there, and on another site its levels may differ."], "caution": "Some of these results are doubtful; see the notes after them.", "structure": {"cell": {"a": 8.268, "c": 6.188}, "sites": [["Sr", "3f", 0.3116, 0, 0], ["Sr", "3g", 0.646, 0, 0.5], ["As", "2e", 0, 0, 0.298], ["As", "4h", "1/3", "2/3", 0.2076]], "relaxed_in": "r²SCAN+rVV10", "starting_structure": "a calculated one from the Materials Project"}, "values": {"host_band_gap_eV": 0.65, "stable_charges": [0], "transition_levels": [], "formation_energy_with_fermi_level_at_valence_band_top_eV": {"0": 0.07, "-1": 1.12}, "formation_energy_with_fermi_level_in_mid_gap_eV": 0.07, "growth_for_these_energies": {"favours_the_defect": "most", "chemical_potentials_from_elements_at_0_K_eV": {"P": -0.57, "As": -0.65}, "in_equilibrium_with": ["solid SrP from the Materials Project"]}}, "ground_state": {"method": "r²SCAN+rVV10", "program": "our DFT code", "energy_above_hull_meV_per_atom": 0, "magnetic_order": "none"}, "notes_on_the_results": {"notes": ["Aligned by the mean electrostatic potential, HSE06's valence-band top lies 0.21 eV below r²SCAN+rVV10's, and its conduction-band bottom 0.15 eV above r²SCAN+rVV10's, whose gap is 0.30 eV with the supercell's settings. Unless it is said below, a deep level stays put while those edges move, so its depth changes by that edge's shift.", "The defect is neutral at every Fermi level, with no level in the gap. No negative state was found to be stable in the gap (though the crossing (0/−1) lies only 0.39 eV inside the conduction band).", "At a charge of 0, it has 1 As at 2.36 Å, where As had 1 As at 2.50 Å.", "With the Fermi level at the valence-band top, the formation energy is 2.49 eV at a charge of −2. By these runs that charge is never stable, and in a larger cell the defect may not keep it.", "At a charge of −1, where it isn't stable, the last carriers may be the band's own, which only so small a cell holds near the defect. An electron that might trap itself beside it wasn't sought. Only the nearest neighbours are listed, so longer bonds may be left out.", "The remaining notes are on the crystal's structure and ground state.", "In r²SCAN+rVV10, a gap as narrow as this crystal's is often half the real one, or less."]}, "run_times": {"this_property": ["Our DFT code, r²SCAN single point, 2 runs (12 atoms): 14 s (36 k-points) and 22 s (150 k-points) on 4 vCPUs (AMD EPYC).", "Our DFT code, r²SCAN single point with band energies (12 atoms, 80 k-points, bands at 64 k-points): 15 s on 16 vCPUs (AMD EPYC).", "Our DFT code, r²SCAN single point with band energies, 3 runs (12 atoms, 80 k-points): from 16 s (bands at 6 k-points) to 21 s (bands at 12 k-points) on 4 vCPUs (AMD EPYC), summing to 54 s.", "Our DFT code, HSE06 single point with band energies (12 atoms, 80 k-points, bands at 1 k-point): 72 s on 16 vCPUs (AMD EPYC).", "Our DFT code, r²SCAN DFPT Γ-point phonons, permittivity and Born charges with their ground state (12 atoms, 80 k-points, 252-point k-mesh for the density and further k-points of its own for the field's response): 2.8 min on 16 vCPUs (AMD EPYC).", "pydefect, finite-size charge corrections, 23 runs: 2 to 4 s each on 4 vCPUs, summing to 58 s.", "Its runs, timed or not, include those on the perfect crystal, and any on an element, but not those behind its hull of competing phases."]}}